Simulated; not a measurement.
{"formula": "Cu3Mg2SbO6", "space_group": "R-3c", "property": "Mössbauer parameters", "of": {"nucleus": "121Sb"}, "method": {"name": "r²SCAN", "program": "dft", "known_error": "In our tests its isomer shifts missed 16 measured ones by 0.5 mm/s on average, and its quadrupole couplings missed 83 measured ones of various elements, three of them Sb's, by 10% in the median."}, "notes": ["The parameters are for atoms at rest. Velocities are for the γ ray of 37.13 keV. The coupling is eQVzz, for the ground level's tabulated quadrupole moment Q of −543 mb (Stone, IAEA, INDC(NDS)-0833, 2021).", "The isomer shift is against InSb, from the density at the nucleus by a straight line that is fitted to the measured shifts of 16 sites. In our tests that line put InSb itself at +0.47 mm/s, and not at zero. How well it ranks similar crystals hasn't been tested.", "Spin–orbit coupling is left out, which can move the gradients at and beside Sb. In our tests it moved some heavy elements' by next to nothing, and Bi's in Bi₂Se₃ by over half.", "The remaining notes are on the crystal's structure and ground state.", "r²SCAN puts Cu's and Ag's filled d levels too high, so such a compound's gap is typically 0.8 to 1.5 eV too narrow, and can close."], "values": {"sites": {"Sb": {"isomer_shift_mm_per_s": 7.34, "quadrupole_coupling_mm_per_s": -2.12, "Vzz_1e21_V_per_m2": 4.83, "asymmetry": 0, "Vzz_axis": "along c"}}}, "structure": {"cell": {"a": 5.351, "c": 34.383}, "sites": [["Cu", "18e", 0.3482, 0, 0.25], ["Mg", "12c", 0, 0, 0.1671], ["Sb", "6b", 0, 0, 0], ["O", "36f", 0.0012, 0.3203, 0.5299]], "relaxed_in": "r²SCAN", "starting_structure": "a calculated one from the Open Quantum Materials Database"}, "ground_state": {"method": "r²SCAN", "program": "dft", "energy_above_hull_meV_per_atom": 0, "magnetic_order": "none"}, "notes_on_the_results": {"notes": ["By Löwdin's projections, Sb's valence shell holds 1.03 s and 1.84 p electrons, of which the p orbital along the axis of Vzz holds 0.61 electrons, and the two across it 0.62 each on average. These counts move charge from anions to cations, so they compare only between sites with like neighbours, and to about 0.03 electron. In our tests an imbalance of under 0.2 electron followed the gradient poorly. In a few test crystals an s electron was worth about −19 mm/s of shift, and a p electron +1."]}, "run_times": {"this_property": ["r²SCAN single point with electric field gradients (24 atoms, 196 k-points): 7 s on 16 vCPUs (AMD EPYC).", "r²SCAN single point (24 atoms, 196 k-points): 14 s on 16 vCPUs (AMD EPYC).", "Together these used 5.6 vCPU-minutes."]}}